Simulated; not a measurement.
{"series": "dissociative adsorption, as the crystal changes (reaction: AsCl₃(g) → AsCl₂* + Cl*; face: (110); cover of the other sites: H; site: two bonded surface atoms)", "what_changes": "the crystal", "about": "These values are gathered from the members' own records, and the series may have further members that aren't given here. A pair of members is compared in the methods that have both. The methods disagree on it if two put it in opposite orders, each by more than any stated margin, and it's otherwise too close to tell if one is within that margin. Signs are counted likewise. A percentage is null where the mean size is within the margin. Agreement between methods doesn't show that they're right.", "quantities": [{"quantity": "the adsorption energy, in eV", "methods_and_checks": ["Plane-wave PAW DFT on slabs in the DFT code, with no zero-point terms. A learned potential proposed the structures, r²SCAN+rVV10 converged them, and any other method is a single point on those. This sort of step missed our check against measurements. Against 3 measured activation energies of hydrides' and HCl's sticking on Si(001) and Ge(001), with zero-point terms added and the lowest of our mechanisms for each, r²SCAN+rVV10 was off by 0.33 eV on average (98% of their mean size), and too low in each. On the same structures the error was 0.26 eV (77%) in HSE06-D3(BJ), 0.21 eV (62%) in rev-vdW-DF2, 0.19 eV (57%) in RPBE. An apparent activation energy of sticking is only a rough measure of the saddle's energy from the gas. RPBE has no dispersion term, so can put a state that dispersion binds, as it does a large adsorbed molecule, far too high. The methods' agreement is therefore also counted without it. A value “on a cluster” is a hybrid's on the slab, corrected to the named method on a cluster that is cut from it, and so isn't independent of that hybrid's."], "members": [{"member": "Ge, at two bonded surface atoms (bare Ge and bare Ge)", "r²SCAN+rVV10": -0.57, "HSE06-D3(BJ)": -0.7, "rev-vdW-DF2": -0.48, "RPBE": 0.22, "ωB97M-V on a cluster": -0.59}, {"member": "Si, at two bonded surface atoms (bare Si and bare Si)", "r²SCAN+rVV10": -0.54, "CCSD(T) on a cluster": -0.53, "HSE06-D3(BJ)": -0.72, "rev-vdW-DF2": -0.54, "RPBE": 0.18, "ωB97M-V on a cluster": -0.5}], "agreement": {"margin": 0.03, "all methods but RPBE and ωB97M-V on a cluster and CCSD(T) on a cluster": {"on_each_member's_sign": {"agree": 2, "disagree": 0}, "on_each_pair's_order": {"agree": 0, "disagree": 0, "too_close_to_tell": 1}}, "all methods": {"on_each_member's_sign": {"agree": 0, "disagree": 2}, "on_each_pair's_order": {"agree": 0, "disagree": 1}}, "HSE06-D3(BJ) against r²SCAN+rVV10": {"on_each_member's_sign": {"agree": 2, "disagree": 0}, "on_each_pair's_order": {"agree": 0, "disagree": 0, "too_close_to_tell": 1}, "mean_difference": -0.155, "mean_absolute_difference_as_percent_of_the_mean_size": 27.9, "mean_absolute_difference_in_changes_between_members_as_percent_of_their_mean_size": null}, "rev-vdW-DF2 against r²SCAN+rVV10": {"on_each_member's_sign": {"agree": 2, "disagree": 0}, "on_each_pair's_order": {"agree": 0, "disagree": 0, "too_close_to_tell": 1}, "mean_difference": 0.045, "mean_absolute_difference_as_percent_of_the_mean_size": 8.1, "mean_absolute_difference_in_changes_between_members_as_percent_of_their_mean_size": null}, "RPBE against r²SCAN+rVV10": {"on_each_member's_sign": {"agree": 0, "disagree": 2}, "on_each_pair's_order": {"agree": 0, "disagree": 0, "too_close_to_tell": 1}, "mean_difference": 0.755, "mean_absolute_difference_as_percent_of_the_mean_size": 136.0, "mean_absolute_difference_in_changes_between_members_as_percent_of_their_mean_size": null}, "ωB97M-V on a cluster against r²SCAN+rVV10": {"on_each_member's_sign": {"agree": 2, "disagree": 0}, "on_each_pair's_order": {"agree": 0, "disagree": 0, "too_close_to_tell": 1}, "mean_difference": 0.01, "mean_absolute_difference_as_percent_of_the_mean_size": 5.4, "mean_absolute_difference_in_changes_between_members_as_percent_of_their_mean_size": null}}}, {"quantity": "the reaction energy, in eV", "methods_and_checks": ["Plane-wave PAW DFT on slabs in the DFT code, with no zero-point terms. A learned potential proposed the structures, r²SCAN+rVV10 converged them, and any other method is a single point on those. This sort of step missed our check against measurements. Against 3 measured activation energies of hydrides' and HCl's sticking on Si(001) and Ge(001), with zero-point terms added and the lowest of our mechanisms for each, r²SCAN+rVV10 was off by 0.33 eV on average (98% of their mean size), and too low in each. On the same structures the error was 0.26 eV (77%) in HSE06-D3(BJ), 0.21 eV (62%) in rev-vdW-DF2, 0.19 eV (57%) in RPBE. An apparent activation energy of sticking is only a rough measure of the saddle's energy from the gas. RPBE has no dispersion term, so can put a state that dispersion binds, as it does a large adsorbed molecule, far too high. The methods' agreement is therefore also counted without it. A value “on a cluster” is a hybrid's on the slab, corrected to the named method on a cluster that is cut from it, and so isn't independent of that hybrid's."], "members": [{"member": "Ge, at two bonded surface atoms (bare Ge and bare Ge)", "r²SCAN+rVV10": -2.38, "HSE06-D3(BJ)": -2.62, "rev-vdW-DF2": -1.96, "RPBE": -1.05}, {"member": "Si, at two bonded surface atoms (bare Si and bare Si)", "r²SCAN+rVV10": -3.14, "CCSD(T) on a cluster": -3.34, "HSE06-D3(BJ)": -3.34, "rev-vdW-DF2": -2.87, "RPBE": -1.88, "ωB97M-V on a cluster": -3.31}], "agreement": {"margin": 0.03, "all methods but RPBE and CCSD(T) on a cluster and ωB97M-V on a cluster": {"on_each_member's_sign": {"agree": 2, "disagree": 0}, "on_each_pair's_order": {"agree": 1, "disagree": 0}}, "all methods": {"on_each_member's_sign": {"agree": 2, "disagree": 0}, "on_each_pair's_order": {"agree": 1, "disagree": 0}}, "HSE06-D3(BJ) against r²SCAN+rVV10": {"on_each_member's_sign": {"agree": 2, "disagree": 0}, "on_each_pair's_order": {"agree": 1, "disagree": 0}, "mean_difference": -0.22, "mean_absolute_difference_as_percent_of_the_mean_size": 8.0, "mean_absolute_difference_in_changes_between_members_as_percent_of_their_mean_size": 5.3}, "rev-vdW-DF2 against r²SCAN+rVV10": {"on_each_member's_sign": {"agree": 2, "disagree": 0}, "on_each_pair's_order": {"agree": 1, "disagree": 0}, "mean_difference": 0.345, "mean_absolute_difference_as_percent_of_the_mean_size": 12.5, "mean_absolute_difference_in_changes_between_members_as_percent_of_their_mean_size": 19.7}, "RPBE against r²SCAN+rVV10": {"on_each_member's_sign": {"agree": 2, "disagree": 0}, "on_each_pair's_order": {"agree": 1, "disagree": 0}, "mean_difference": 1.29, "mean_absolute_difference_as_percent_of_the_mean_size": 46.9, "mean_absolute_difference_in_changes_between_members_as_percent_of_their_mean_size": 9.2}}}]}